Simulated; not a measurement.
{"formula": "LuVO4", "space_group": "I4_1/a", "property": "shifts of the vibrations at Γ with pressure", "method": {"name": "harmonic modes at Γ, from force constants by perturbation theory in r²SCAN, in cells with 2% less and more volume, with the shape and atoms relaxed", "program": "The DFT code, with our own scripts for the modes and their slopes", "known_error": "In our tests on 14 insulators without moments, half of 62 measured slopes, all under 10 cm⁻¹ per GPa, were met within 0.4, and nine in ten within 1.1."}, "notes": ["A Grüneisen parameter is −d ln ν/d ln V, and a slope is that times the frequency over the bulk modulus, both at zero pressure and 0 K.", "In our tests, two codes' Grüneisen parameters differed by up to 0.15 for lines above 170 cm⁻¹, and mostly by up to 0.4 for those from 90 to 150, and none under 90 was compared. For a line near 90 cm⁻¹ that pressure softens fast, they were −5.9 and −4.4.", "Polar modes are taken at their transverse frequencies.", "The remaining notes are on the crystal's structure and ground state.", "A real form can lie above another if it is made at high pressure or temperature. DFT can also misrank two forms, as r²SCAN puts rutile above anatase, and hcp Co above bcc.", "In our tests on thirteen oxides of pentavalent V, the gap in r²SCAN was from 13% narrower than the measured one to 30% wider, and more often wider."], "values": {"highest_mode_slope_cm-1_per_GPa": 3.3, "highest_mode_gruneisen_parameter": 0.64, "least_gruneisen_parameter_of_modes_from_50_cm-1": -0.42, "modes": [{"frequency_cm-1": 114, "symmetry": "Eg", "allowed_in": "Raman", "gruneisen_parameter": 1.9, "slope_cm-1_per_GPa": 1.3, "kinetic_energy_and_motion": "Lu 96%"}, {"frequency_cm-1": 134, "symmetry": "Bg", "allowed_in": "Raman", "gruneisen_parameter": 1.9, "slope_cm-1_per_GPa": 1.6, "kinetic_energy_and_motion": "Lu 92%"}, {"frequency_cm-1": 167, "symmetry": "Eu", "allowed_in": "infrared", "gruneisen_parameter": 0.8, "slope_cm-1_per_GPa": 0.9, "kinetic_energy_and_motion": "O 65%, Lu 28%"}, {"frequency_cm-1": 171, "symmetry": "Au", "allowed_in": "infrared", "gruneisen_parameter": 3.1, "slope_cm-1_per_GPa": 3.2, "kinetic_energy_and_motion": "V 41%, Lu 36%, O 22%; shifts VO₄ groups"}, {"frequency_cm-1": 190, "symmetry": "Bg", "allowed_in": "Raman", "gruneisen_parameter": 1.32, "slope_cm-1_per_GPa": 1.5, "kinetic_energy_and_motion": "V 55%, O 38%; shifts VO₄ groups"}, {"frequency_cm-1": 214, "symmetry": "Eg", "allowed_in": "Raman", "gruneisen_parameter": 1.55, "slope_cm-1_per_GPa": 2.0, "kinetic_energy_and_motion": "O 58%, V 40%; shifts VO₄ groups"}, {"frequency_cm-1": 224, "symmetry": "Eu", "allowed_in": "infrared", "gruneisen_parameter": 1.22, "slope_cm-1_per_GPa": 1.6, "kinetic_energy_and_motion": "O 64%, V 24%"}, {"frequency_cm-1": 258, "symmetry": "Ag", "allowed_in": "Raman", "gruneisen_parameter": 0.94, "slope_cm-1_per_GPa": 1.5, "kinetic_energy_and_motion": "O 100%; turns VO₄ groups"}, {"frequency_cm-1": 265, "symmetry": "Au", "allowed_in": "infrared", "gruneisen_parameter": -0.42, "slope_cm-1_per_GPa": -0.7, "kinetic_energy_and_motion": "O 87%; bends VO₄ groups"}, {"frequency_cm-1": 325, "symmetry": "Bu", "allowed_in": "neither Raman nor infrared", "gruneisen_parameter": 0.34, "slope_cm-1_per_GPa": 0.7, "kinetic_energy_and_motion": "O 100%; turns VO₄ groups"}, {"frequency_cm-1": 336, "symmetry": "Eg", "allowed_in": "Raman", "gruneisen_parameter": 1.5, "slope_cm-1_per_GPa": 3.1, "kinetic_energy_and_motion": "O 78%, V 21%; turns VO₄ groups"}, {"frequency_cm-1": 350, "symmetry": "Ag", "allowed_in": "Raman", "gruneisen_parameter": 1.04, "slope_cm-1_per_GPa": 2.2, "kinetic_energy_and_motion": "O 100%; bends VO₄ groups"}, {"frequency_cm-1": 363, "symmetry": "Eu", "allowed_in": "infrared", "gruneisen_parameter": 1.16, "slope_cm-1_per_GPa": 2.5, "kinetic_energy_and_motion": "O 86%; bends VO₄ groups"}, {"frequency_cm-1": 376, "symmetry": "Bg", "allowed_in": "Raman", "gruneisen_parameter": 1.33, "slope_cm-1_per_GPa": 3.0, "kinetic_energy_and_motion": "O 95%; bends VO₄ groups"}, {"frequency_cm-1": 437, "symmetry": "Bg", "allowed_in": "Raman", "gruneisen_parameter": 0.84, "slope_cm-1_per_GPa": 2.2, "kinetic_energy_and_motion": "O 97%; bends VO₄ groups"}, {"frequency_cm-1": 449, "symmetry": "Eg", "allowed_in": "Raman", "gruneisen_parameter": 1.07, "slope_cm-1_per_GPa": 2.9, "kinetic_energy_and_motion": "O 93%; bends VO₄ groups"}, {"frequency_cm-1": 493, "symmetry": "Au", "allowed_in": "infrared", "gruneisen_parameter": 1.08, "slope_cm-1_per_GPa": 3.2, "kinetic_energy_and_motion": "O 96%; bends VO₄ groups"}, {"frequency_cm-1": 512, "symmetry": "Bu", "allowed_in": "neither Raman nor infrared", "gruneisen_parameter": 1.43, "slope_cm-1_per_GPa": 4.5, "kinetic_energy_and_motion": "O 100%; bends VO₄ groups"}, {"frequency_cm-1": 732, "symmetry": "Au", "allowed_in": "infrared", "gruneisen_parameter": 0.79, "slope_cm-1_per_GPa": 3.5, "kinetic_energy_and_motion": "O 72%, V 28%; stretches V–O antisymmetrically"}, {"frequency_cm-1": 744, "symmetry": "Eu", "allowed_in": "infrared", "gruneisen_parameter": 0.78, "slope_cm-1_per_GPa": 3.5, "kinetic_energy_and_motion": "O 63%, V 37%; stretches V–O antisymmetrically"}, {"frequency_cm-1": 764, "symmetry": "Eg", "allowed_in": "Raman", "gruneisen_parameter": 0.88, "slope_cm-1_per_GPa": 4.1, "kinetic_energy_and_motion": "O 69%, V 30%; stretches V–O antisymmetrically"}, {"frequency_cm-1": 819, "symmetry": "Bg", "allowed_in": "Raman", "gruneisen_parameter": 0.68, "slope_cm-1_per_GPa": 3.4, "kinetic_energy_and_motion": "O 68%, V 31%; stretches V–O antisymmetrically"}, {"frequency_cm-1": 826, "symmetry": "Bu", "allowed_in": "neither Raman nor infrared", "gruneisen_parameter": 0.66, "slope_cm-1_per_GPa": 3.3, "kinetic_energy_and_motion": "O 100%; stretches V–O symmetrically"}, {"frequency_cm-1": 843, "symmetry": "Ag", "allowed_in": "Raman", "gruneisen_parameter": 0.64, "slope_cm-1_per_GPa": 3.3, "kinetic_energy_and_motion": "O 100%; stretches V–O symmetrically"}], "bulk_modulus_GPa": 165, "percent_change_of_axes_for_1_percent_of_volume": {"a": 0.28, "c": 0.44}}, "measured": ["Measured on LuVO4 (I41/amd): bulk modulus 147 GPa (powder, high-pressure X-ray diffraction in methanol-ethanol)."], "structure": {"origin_choice": 2, "cell": {"a": 4.97, "c": 10.991}, "sites": [["Lu", "4a", 0, 0.25, 0.125], ["V", "4b", 0, 0.25, 0.625], ["O", "16f", 0.1502, 0.006, 0.2938]], "relaxed_in": "r²SCAN", "starting_structure": "a calculated one from the Materials Project"}, "ground_state": {"method": "r²SCAN", "program": "dft", "energy_above_hull_meV_per_atom": 21, "magnetic_order": "none"}, "notes_on_the_results": {"notes": ["A separate calculation of its harmonic spectrum, by frozen waves, found no imaginary mode at its own wavevectors.", "The remaining notes are on the crystal's structure and ground state.", "The crystal's relaxation began in space group C2/c with 12 atoms in the primitive cell, and ended within 0.03 Å of the higher symmetry of space group I4_1/a.", "The crystal lies 21 meV per atom above another structure of this formula, a measured one (COD 9013518) in space group I4_1/amd."]}, "run_times": {"this_property": ["r²SCAN relaxation in a fixed cell, 5 runs (12 atoms, 288 k-points): from 6 s (1 step) to 10 s (3 steps) on 16 vCPUs (AMD EPYC), summing to 42 s.", "r²SCAN DFPT Γ-point phonons with their ground state, 3 runs (12 atoms, 128 k-points): 19 to 23 s each on 16 vCPUs (AMD EPYC), summing to 64 s.", "Together these used 28 vCPU-minutes."]}}